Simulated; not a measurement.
{"formula": "SrCaZn2F8", "space_group": "I-4", "property": "dielectric response", "method": {"name": "r²SCAN perturbation theory, at 0 K", "program": "dft", "known_error": "In our tests against measurements, in r²SCAN, electronic permittivities of main-group and closed-shell compounds were typically 4% too high (65 crystals), and static ones under 20 were 4% off (85, mostly measured at room temperature)."}, "notes": ["The indices and the reflectance, at normal incidence, hold well below the gap and above the vibrations, and the polarisability is by Clausius and Mossotti's relation. A single permittivity is a mean over directions, and the single index and the reflectance follow from the mean electronic permittivity. The principal indices are listed lowest first, and the birefringence is their spread.", "Tensors have x along a and y in the plane of a and b, and a Born tensor is that of the atom at its site's listed position, with a row for each direction of the field. An element's sites are numbered in the structure's order.", "The listed frequencies are harmonic, at Γ and transverse, with each degenerate set given once. Stability away from Γ wasn't calculated.", "The static permittivity is for a cell that keeps its shape, so it leaves out any part from a piezoelectric strain.", "The remaining notes are on the crystal's structure and ground state.", "The gap of a halide in r²SCAN is typically 25 to 35% too narrow, by our tests."], "structure": {"cell": {"a": 5.352, "c": 11.311}, "sites": [["Sr", "2a", 0, 0, 0], ["Ca", "2c", 0, 0.5, 0.25], ["Zn", "2b", 0, 0, 0.5], ["Zn", "2d", 0, 0.5, 0.75], ["F", "8g", 0.1619, 0.258, 0.4096], ["F", "8g", 0.1804, 0.756, 0.8332]], "relaxed_in": "r²SCAN", "starting_structure": "a calculated one from the Alexandria database"}, "values": {"static_permittivity": 11.5, "electronic_permittivity": 2.25, "ionic_permittivity": 9.3, "refractive_index": 1.5, "principal_refractive_indices": [1.494, 1.501, 1.501], "birefringence": 0.007, "reflectance_below_the_gap": 0.04, "electronic_polarisability_Å3_per_formula_unit": 11.3, "static_permittivity_tensor": [[12.8, 0, 0], [0, 12.8, 0], [0, 0, 9.1]], "electronic_permittivity_tensor": [[2.25, 0, 0], [0, 2.25, 0], [0, 0, 2.23]], "born_charges_e": [{"site": "Sr", "mean": 2.44, "tensor": [[2.42, 0.02, 0], [-0.02, 2.42, 0], [0, 0, 2.48]]}, {"site": "Ca", "mean": 2.41, "tensor": [[2.39, 0.02, 0], [-0.02, 2.39, 0], [0, 0, 2.44]]}, {"site": "Zn1", "mean": 2.11, "tensor": [[2.14, -0.01, 0], [0.01, 2.14, 0], [0, 0, 2.05]]}, {"site": "Zn2", "mean": 2.11, "tensor": [[2.18, -0.02, 0], [0.02, 2.18, 0], [0, 0, 1.97]]}, {"site": "F1", "mean": -1.14, "tensor": [[-1.1, -0.21, -0.01], [-0.21, -1.19, 0.2], [-0.01, 0.22, -1.12]]}, {"site": "F2", "mean": -1.13, "tensor": [[-1.09, -0.21, 0.01], [-0.21, -1.19, -0.19], [0, -0.22, -1.12]]}], "infrared_active_frequencies_cm-1": [74, 75, 94, 116, 156, 173, 197, 199, 232, 249, 259, 288, 293, 300, 402, 421, 426, 452], "permittivity_that_each_adds": [0.0, 5.27, 1.14, 0.16, 0.01, 0.41, 0.07, 0.06, 0.06, 0.02, 0.93, 0.03, 0.47, 0.09, 0.1, 0.47, 0.0, 0.01], "other_optical_frequencies_cm-1": [130, 176, 210, 343, 467, 479], "highest_polar_longitudinal_frequency_cm-1": 512}, "ground_state": {"method": "r²SCAN", "program": "dft", "energy_above_hull_meV_per_atom": 20, "magnetic_order": "none"}, "notes_on_the_results": {"notes": ["Of the 9.30 that the ions add to the mean permittivity, 5.27 comes from the vibration at 75 cm⁻¹ (kinetic energy 83% F and 12% Zn), 1.14 from that at 94 cm⁻¹ (54% F and 41% Zn) and 0.93 from that at 259 cm⁻¹ (68% F and 24% Ca). The polar vibrations' mean frequency, weighted by what each adds and taken over inverse squares, is 91 cm⁻¹.", "The lowest optical vibration's kinetic energy is 63% Zn and 28% F, and the highest one's 100% F."]}, "run_times": {"this_property": ["r²SCAN DFPT Γ-point phonons, permittivity and Born charges with their ground state (12 atoms, 75 k-points, further k-points of its own for the field's response): 33 s on 16 vCPUs (Intel Xeon)."]}}